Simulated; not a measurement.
{"formula": "K3LaU2Te6", "space_group": "C2/m", "property": "electric field gradients and quadrupole couplings", "method": {"name": "r²SCAN+rVV10", "program": "dft", "known_error": "In our tests on 74 crystals, none a known magnet or with a U, 83 quadrupole couplings lay typically 10% from the measured ones, but small ones can be far off, and in four salts with nearly degenerate d orbitals Fe's Mössbauer splittings were mostly 1.6 to 3 times too large."}, "notes": ["The gradients are for atoms at rest. Vzz is the tensor's principal value of largest size. A coupling is the size of eQVzz/h, for the isotope's tabulated quadrupole moment Q (Stone, IAEA, INDC(NDS)-0833, 2021). A site's number counts its element's sites in the structure's order.", "Spin–orbit coupling is left out, which can move the gradients at and beside U and Te. In our tests it moved some heavy elements' by next to nothing, and Bi's in Bi₂Se₃ by over half.", "The remaining notes are on the crystal's structure and ground state.", "A partly filled 5f shell has several states in r²SCAN, and a calculation can end in one that is up to 0.1 eV per atom above the lowest, with another gap and another ranking of the magnetic orders.", "The ground state's moments on uranium are the spins alone, without the orbital moments that spin–orbit coupling brings. The real moments on uranium, and their order, may be quite different, or they may vanish.", "With moments on an open 5f shell, the gap in r²SCAN+rVV10 was typically one to two thirds of HSE06's in our tests, both without spin–orbit coupling, which may narrow them.", "With spin–orbit coupling a gap in r²SCAN+rVV10 is usually too narrow, so it needn't be nearer the real one than the gap without.", "r²SCAN+rVV10 can choose the wrong magnetic order, or give one to a crystal that really has none."], "caution": "The crystal's structure or ground state is in some doubt; see the notes after the results.", "structure": {"cell": {"a": 8.006, "b": 13.86, "c": 8.525, "beta": 108.24}, "sites": [["K", "2a", 0, 0, 0], ["K", "4g", 0, 0.3348, 0], ["La", "2d", 0, 0.5, 0.5], ["U", "4h", 0, 0.1667, 0.5], ["Te", "4i", 0.2351, 0, 0.7186], ["Te", "8j", 0.2419, 0.3312, 0.719]], "relaxed_in": "r²SCAN+rVV10", "starting_structure": "a calculated one from the Alexandria database"}, "values": {"sites": {"K1": {"Vzz_1e21_V_per_m2": -0.7, "asymmetry": 0.17, "isotope": "39K", "quadrupole_coupling_size_MHz": 1.01, "highest_NQR_line_MHz": 0.509}, "K2": {"Vzz_1e21_V_per_m2": -0.67, "asymmetry": 0.12, "isotope": "39K", "quadrupole_coupling_size_MHz": 0.978, "highest_NQR_line_MHz": 0.49}, "La": {"Vzz_1e21_V_per_m2": 1.78, "asymmetry": 0.05, "Vzz_axis": "at 56° to its shortest bond (to Te)", "isotope": "139La", "quadrupole_coupling_size_MHz": 8.89, "highest_NQR_line_MHz": 1.9}, "U": {"Vzz_1e21_V_per_m2": null}, "Te1": {"Vzz_1e21_V_per_m2": -0.67, "asymmetry": 0.75}, "Te2": {"Vzz_1e21_V_per_m2": -0.81, "asymmetry": 0.67}}}, "ground_state": {"method": "r²SCAN+rVV10", "program": "dft", "energy_above_hull_meV_per_atom": 0, "magnetic_order": "antiferromagnetic"}, "notes_on_the_results": {"notes": ["In 10²¹ V/m², Vzz comes out as +2.36 (asymmetry 0.08) at U. That isn't given as a value, since the f shell may be partly filled, and this calculation can't be relied on for which of its orbitals are filled.", "The gradients are those of the magnetic state, whose order, uneven filling of the orbitals or slight distortion can give a site a gradient or an asymmetry that the structure's symmetry forbids. Where it makes a site's atoms differ, the largest is given. Vzz runs from −0.81 to −0.60 at Te2. An NQR line leaves out the hyperfine field of that order, which would split it.", "The remaining notes are on the crystal's structure and ground state.", "The ground state's band edges weren't searched for again with spin–orbit coupling, so its gap with that may be too wide."]}, "run_times": {"this_property": ["r²SCAN+rVV10 single point with electric field gradients, with its SCF unconverged, 2 runs (24 atoms, 64 k-points, spin-polarised): 23 to 70 min each on 16 vCPUs (Intel Xeon).", "r²SCAN+rVV10 single point with electric field gradients (24 atoms, 64 k-points, spin-polarised): 28 min on 32 vCPUs (AMD EPYC).", "Together these used 40 vCPU-hours."]}}